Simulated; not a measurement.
{"formula": "MgAuZn3", "space_group": "P2_1/m", "property": "relaxed structure and formation energy", "method": {"name": "r²SCAN", "program": "our DFT code", "known_error": "On alloys and other crystals with few anions or none in our tests, it missed measured formation enthalpies by 0.05 eV per atom and volumes by 1.5% on average. Its competing phases and elements may have used any of our builds. Put on one zero, their energies agreed within 0.13 meV per atom in nine of ten, but about one magnetic run in fifty ended in another state."}, "notes": ["A learned potential took the relaxation's first steps, and DFT finished it. No distortion of lower symmetry was looked for, except any that an order of spins or orbitals brings, so the crystal may be unstable against one.", "The values with spin–orbit coupling rest on a further run, with no atom moved. All the others leave it out. In our tests on six compounds, our DFT code and VASP differed by 0.01 eV per atom on average in the coupling's effect on the formation energy.", "The hull is built from a list of measured and predicted phases of these elements, in the same method. Most of those were relaxed by a learned potential and then loosely by DFT, which in a few left the potential's cell as it was.", "In our tests the cohesive energies of 22 transition metals missed by 0.4 eV per atom on average, and a compound carries its elements' errors in proportion.", "The states at the Fermi level are averaged over about 0.1 eV.", "A label such as Zn1 counts that element's sites, in the structure's order.", "The formation energy is relative to hcp Mg, fcc Au and hcp Zn.", "Our list of phases has no other structure of this formula, so none was compared."], "structure": {"cell": {"a": 4.936, "b": 5.177, "c": 6.919, "beta": 110.32}, "sites": [["Mg", "2e", 0.0741, 0.25, 0.3522], ["Au", "2e", 0.6801, 0.25, 0.537], ["Zn", "2e", 0.068, 0.25, 0.9032], ["Zn", "4f", 0.4816, 0.502, 0.1804]], "relaxed_in": "r²SCAN", "before_relaxation": {"source": "a calculated one from the Alexandria database", "space_group": "P2_1/m", "cell": {"a": 5.063, "b": 5.189, "c": 7, "beta": 109.96}, "sites": [["Mg", "2e", 0.0782, 0.25, 0.3592], ["Au", "2e", 0.6835, 0.25, 0.5388], ["Zn", "2e", 0.0579, 0.25, 0.9088], ["Zn", "4f", 0.4858, 0.5012, 0.1821]]}}, "values": {"formation_energy_eV_per_atom": -0.208, "energy_above_hull_meV_per_atom": 45, "cohesive_energy_eV_per_atom": 2.12, "band_gap_eV": 0.0, "states_at_fermi_level_per_eV_per_atom": 0.32, "unenhanced_sommerfeld_coefficient_mJ_per_K2_per_mol_of_atoms": 0.76, "density_g_per_cm3": 8.36, "volume_Å3_per_atom": 16.58, "magnetic_order": "none", "formation_energy_with_spin_orbit_eV_per_atom": -0.219, "band_gap_with_spin_orbit_eV": 0.0, "states_at_fermi_level_with_spin_orbit_per_eV_per_atom": 0.31, "dimensions_of_bonding": 3, "is_polar": false, "nearest_neighbours_Å": {"Zn–Zn": 2.57, "Au–Zn": 2.59, "Mg–Au": 2.67}, "neighbours": {"Mg": "4 Au (1 at 2.67, 1 at 2.82 and 2 at 2.85 Å) and 7 Zn at 2.97 to 3.10 Å", "Au": "5 Zn (1 at 2.59, 2 at 2.66 and 2 at 2.68 Å), 4 Mg (1 at 2.67, 1 at 2.82 and 2 at 2.85 Å) and 2 Au at 3.08 Å", "Zn1": "1 Au at 2.59 Å, 8 Zn at 2.61 to 3.09 Å and 3 Mg (2 at 3.08 and 1 at 3.10 Å)", "Zn2": "6 Zn at 2.57 to 2.87 Å, 2 Au at 2.66 and 2.68 Å and 2 Mg at 2.97 and 3.04 Å"}, "shortest_distances_of_other_pairs_Å": {"Mg–Mg": 3.53}, "lowest_mixture_of_other_formulas": [{"formula": "MgAuZn", "space_group": "Cmcm", "share_of_atoms": 0.6, "formation_energy_eV_per_atom": -0.421, "structure_is_from": "Alexandria"}, {"formula": "Zn", "share_of_atoms": 0.4}], "energy_above_that_mixture_meV_per_atom": 45}, "notes_on_the_results": {"notes": ["No lower state came from starting with parallel spins."]}, "run_times": {"relaxation_and_ground_state": ["The learned potential PET-MAD, first guess at the structure, which DFT may not use (10 atoms): 11 s on 4 vCPUs (AMD EPYC).", "Our DFT code, r²SCAN single point, 2 runs (10 atoms): 12 s (200 k-points, light settings) and 14 s (60 k-points, spin-polarised) on 4 vCPUs (AMD EPYC).", "Our DFT code, r²SCAN single point, 3 runs (10 atoms): from 7 s (200 k-points, spin-polarised, light settings) to 13 s (560 k-points) on 16 vCPUs (AMD EPYC), summing to 29 s.", "Our DFT code, r²SCAN relaxation, 2 runs (10 atoms, 5 steps): 13 s (240 k-points) and 21 s (560 k-points) on 16 vCPUs (AMD EPYC).", "Our DFT code, r²SCAN single point with band energies (10 atoms, 270 k-points, bands at 378 k-points): 13 s on 16 vCPUs (AMD EPYC).", "Our DFT code, r²SCAN single point with density of states (10 atoms, 126 k-points, 1,008-point k-mesh for the density of states): 17 s on 16 vCPUs (AMD EPYC).", "Our DFT code, r²SCAN+SOC single point with density of states (10 atoms, 126 k-points, 1,008-point k-mesh for the density of states): 41 s on 16 vCPUs (AMD EPYC).", "Together these used 38 vCPU-minutes."]}}